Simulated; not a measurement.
{"formula": "YIrSn3", "space_group": "I4mm", "property": "Mössbauer parameters", "of": {"nucleus": "119Sn"}, "method": {"name": "r²SCAN", "program": "dft", "known_error": "In our tests its isomer shifts missed 27 measured ones by 0.12 mm/s on average, and its splittings were typically a quarter off, and too large for tin(II)."}, "notes": ["The parameters are for atoms at rest. Velocities are for the γ ray of 23.87 keV. The splitting has the sign of eQVzz, for the excited level's tabulated quadrupole moment Q of −132 mb (Stone, IAEA, INDC(NDS)-0833, 2021). A site's number counts its element's sites in the structure's order.", "The isomer shift is against CaSnO₃ or SnO₂, from the density at the nucleus by a straight line that is fitted to the measured shifts of 27 sites. How well it ranks similar crystals hasn't been tested.", "Spin–orbit coupling is left out, which can move the gradients at and beside Ir and Sn. In our tests it moved some heavy elements' by next to nothing, and Bi's in Bi₂Se₃ by over half."], "values": {"sites": {"Sn1": {"isomer_shift_mm_per_s": 1.92, "quadrupole_splitting_mm_per_s": 1.55, "Vzz_1e21_V_per_m2": -18.7, "asymmetry": 0, "Vzz_axis": "along c (towards a neighbouring Ir)"}, "Sn2": {"isomer_shift_mm_per_s": 1.97, "quadrupole_splitting_mm_per_s": -2.22, "Vzz_1e21_V_per_m2": 25.3, "asymmetry": 0.59, "Vzz_axis": "at right angles to c"}}, "mean_isomer_shift_mm_per_s": 1.95}, "structure": {"cell": {"a": 4.742, "c": 10.924}, "sites": [["Y", "2a", 0, 0, 0], ["Ir", "2a", 0, 0, 0.324], ["Sn", "2a", 0, 0, 0.5544], ["Sn", "4b", 0, 0.5, 0.2287]], "relaxed_in": "r²SCAN", "starting_structure": "a guess, made by putting other elements into a known structure and scaling its cell"}, "ground_state": {"method": "r²SCAN", "program": "dft", "energy_above_hull_meV_per_atom": 209, "magnetic_order": "none"}, "notes_on_the_results": {"notes": ["By Löwdin's projections, Sn1's valence shell holds 1.41 s and 2.92 p electrons, of which the p orbital along the axis of Vzz holds 1.04 electrons, and the two across it 0.94 each on average; Sn2's valence shell holds 1.43 s and 2.65 p electrons, of which the p orbital along the axis of Vzz holds 0.72 electrons, and the two across it 0.97 each on average. These counts move charge from anions to cations, so they compare only between sites with like neighbours, and to about 0.03 electron. In our tests such counts followed large changes of a gradient, but not always those of about 10%. In a few test crystals an s electron was worth about +3.6 mm/s of shift, and a p electron −0.4."]}, "run_times": {"this_property": ["r²SCAN single point with electric field gradients, 2 runs (5 atoms): 19 s (1,600 k-points) and 31 s (3,200 k-points) on 4 vCPUs (AMD EPYC).", "r²SCAN single point (5 atoms, 864 k-points): 21 s on 4 vCPUs (AMD EPYC).", "Together these used 4.7 vCPU-minutes."]}}